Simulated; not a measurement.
{"film": "amorphous As₂Se₃", "gas": "CO", "method": "Plane-wave PAW DFT in VASP 6.6.1, at Γ, in fixed periodic cells with one neutral molecule or atom of the gas. The learned potential PET-MAD-S 1.6, with D3, proposed the sites and paths, and chose the optimiser's steps. Any structure here was then relaxed on r²SCAN+rVV10's own forces, with a cutoff of 400 eV and VASP's standard PAW datasets for most non-metals. Those settings also gave the vibrations, and leave multiple bonds such as N₂'s about 1% too long. Energies are single points at those structures, with more accurate datasets and a cutoff of 600 eV, in r²SCAN+rVV10, rev-vdW-DF2, PBE0-D3(BJ) and r²SCAN. The last lacks long-range dispersion, and any of them may prefer another site or path than the first's. Spin is assumed to be absent. Energies have no zero-point or thermal term, unless they say so.", "cells": "The film is modelled by 6 periodic cells, with no surface, which were chosen from 10 for a low energy and a wide gap. First a learned NEP potential quenched them from the melt at a median of about 0.5 K/ps under 0.3 GPa, and the learned PET-MAD-S 1.6 annealed those. r²SCAN, in an earlier build of our DFT code, then aged each by keeping whichever of over 100 local disturbances lowered it, and r²SCAN+rVV10 relaxed it to zero stress. This case tried 5 of them, with their atoms relaxed again in VASP.", "check_against_measurements": "This case has no verdict of its own. r²SCAN+rVV10's medians, with zero-point energy, were compared with measurements by marks that were set beforehand. For He, Ne, H₂, O₂, Ar and N₂ in plain, melt-quenched amorphous SiO₂ they're 0.07 eV from silica glass's heats of solution on average, and five bind too strongly. That passes the mark of 0.1 eV, but is 64% of their mean size, so it shows little more than that they're small. SiO₂ of ordinary density that was built by bond switching does the same.", "known_errors": "These are in r²SCAN+rVV10, with percentages of the values' mean size. A case's cells scatter by 0.12 eV (33%) on average, as a standard deviation, so a median of five is itself rough. In cells of 22 films, nearly all of light elements, eight k-points, relaxing at the final settings, or single points in a second code (our DFT code) each moved the value by at most 0.006 eV (under 2%) on average, as did eight copies of the cell with one molecule, in the learned potential. A harder search from another seed found a site more than 0.05 eV lower in 1 of 30 cells, by 0.38 eV (57% of that one).", "film_alone": {"atoms_in_a_cell": {"As": 42, "Se": 63}, "density_g_per_cm3": 4.41, "median_gap_at_Γ_eV": {"r²SCAN+rVV10": 1.4, "rev-vdW-DF2": 1.16, "PBE0-D3(BJ)": 2.58, "r²SCAN": 1.42}}, "definitions": "A cell's energy of solution is that of moving one molecule or atom from the vacuum to the lowest site found in that cell, and is negative where it binds. The gas has to stay whole, with no new covalent bond, though it may bind to a metal's ion, and H₂O, NH₃, HF and H₂ to any cation. The potential relaxed it from dozens of starts in each cell, and r²SCAN+rVV10 from the lowest few of those. A real film also has rare sites that cells so small lack, which could hold the first of a gas more tightly. The gas's vibrations are harmonic, with the film held. One whose force constant is negative or under 0.05 eV/Å² is listed as soft, and is raised to that wherever it's used. The film's strain energy is that of its atoms as they stand, with the gas taken away, minus the relaxed film's. Two of the film's atoms count as bonded up to 0.33 Å beyond their covalent radii's sum, but not a metal to a metal, Si or Ge, nor two cations that only share an edge. A bond is listed as broken or made only if their distance also changes by more than 0.5 Å.", "cells_with_a_value": 5, "free_gas_in_r²SCAN+rVV10": {"bonds_Å": [1.135], "wavenumbers_per_cm": [2190]}, "median_energy_of_solution_eV": {"r²SCAN+rVV10": -0.16, "rev-vdW-DF2": -0.13, "PBE0-D3(BJ)": -0.22, "r²SCAN": 0.1}, "methods_with_dispersion_agree": {"on_the_sign": true, "spread_eV": 0.09, "as_a_percent_of_r²SCAN+rVV10's": 56}, "r²SCAN+rVV10's_median_with_the_gas's_zero-point_energy_eV": -0.13, "by_cell": {"cell 1": {"energy_above_the_free_gas_eV": {"r²SCAN+rVV10": -0.1, "rev-vdW-DF2": -0.09, "PBE0-D3(BJ)": -0.17, "r²SCAN": 0.16}, "r²SCAN+rVV10": {"zero-point_energy_above_the_free_gas's_eV": 0.03, "gas's_wavenumbers_per_cm": [50, 60, 90, 130, 230, 2110], "gas's_bonds_Å": [1.142], "nearest_contacts_Å": "C···Se 3.16, O···As 3.21, O···As 3.25, C···As 3.27, C···Se 3.37, C···As 3.44", "gas's_Bader_charge": -0.1, "from_its_centre_to_the_untouched_film's_nearest_atom_Å": 2.67, "film's_largest_move_Å": "Se 0.82", "film's_strain_energy_eV": 0.11, "film's_bonds_changed": "none", "gas's_atoms_from_its_centre_Å": "O 0.38 0.25 -0.19; C -0.50 -0.34 0.25", "film's_atoms_within_4_Å_of_that_centre": "As 1.53 -1.16 -2.82; As 2.13 -2.04 1.75; Se -3.00 1.46 0.96; As 0.18 3.49 -0.37; Se -0.27 -3.47 -0.97; As -0.24 -2.70 2.49; Se -3.35 -1.54 -1.41; Se -2.01 2.00 -2.80"}}, "cell 2": {"energy_above_the_free_gas_eV": {"r²SCAN+rVV10": -0.16, "rev-vdW-DF2": -0.13, "PBE0-D3(BJ)": -0.22, "r²SCAN": 0.1}, "r²SCAN+rVV10": {"zero-point_energy_above_the_free_gas's_eV": 0.03, "gas's_wavenumbers_per_cm": [70, 90, 130, 140, 150, 2140], "gas's_bonds_Å": [1.14], "nearest_contacts_Å": "O···Se 3.19, O···Se 3.21, C···Se 3.23, C···Se 3.33, C···As 3.35, O···As 3.39", "gas's_Bader_charge": -0.08, "from_its_centre_to_the_untouched_film's_nearest_atom_Å": 2.88, "film's_largest_move_Å": "Se 0.35", "film's_strain_energy_eV": 0.08, "film's_bonds_changed": "none", "gas's_atoms_from_its_centre_Å": "O 0.26 0.39 -0.13; C -0.35 -0.52 0.17", "film's_atoms_within_4_Å_of_that_centre": "Se 2.82 -1.34 0.78; Se -3.27 0.85 -0.13; Se -0.24 2.74 1.98; Se -1.50 -0.86 -2.94; Se -1.39 2.78 -2.16; As 2.68 1.45 -2.26; Se 2.12 -0.84 -3.05; As -3.53 -1.53 -0.10; As 2.16 2.91 1.52; Se -0.71 -0.23 3.91"}}, "cell 3": {"energy_above_the_free_gas_eV": {"r²SCAN+rVV10": -0.12, "rev-vdW-DF2": -0.1, "PBE0-D3(BJ)": -0.19, "r²SCAN": 0.15}, "r²SCAN+rVV10": {"zero-point_energy_above_the_free_gas's_eV": 0.04, "gas's_wavenumbers_per_cm": [90, 100, 140, 160, 190, 2100], "gas's_bonds_Å": [1.143], "nearest_contacts_Å": "C···As 2.76, O···As 3.08, O···Se 3.18, C···Se 3.23, C···Se 3.25, C···Se 3.28", "gas's_Bader_charge": -0.1, "from_its_centre_to_the_untouched_film's_nearest_atom_Å": 2.7, "film's_largest_move_Å": "Se 0.67", "film's_strain_energy_eV": 0.1, "film's_bonds_changed": "none", "gas's_atoms_from_its_centre_Å": "O 0.34 0.25 0.24; C -0.45 -0.34 -0.32", "film's_atoms_within_4_Å_of_that_centre": "As -2.75 -1.69 0.41; Se 1.31 -2.98 0.28; Se 1.46 -0.48 -2.98; Se -0.85 3.07 1.10; As 0.32 1.82 2.90; Se -2.16 2.07 -2.05; Se -3.48 0.55 1.05; As 2.35 2.83 -0.24; Se -2.85 -1.71 -2.04"}}, "cell 4": {"energy_above_the_free_gas_eV": {"r²SCAN+rVV10": -0.26, "rev-vdW-DF2": -0.25, "PBE0-D3(BJ)": -0.28, "r²SCAN": -0.01}, "r²SCAN+rVV10": {"zero-point_energy_above_the_free_gas's_eV": 0.02, "gas's_wavenumbers_per_cm": [40, 70, 80, 120, 150, 2130], "gas's_bonds_Å": [1.14], "nearest_contacts_Å": "O···As 3.23, C···As 3.25, C···Se 3.41, O···Se 3.45, C···As 3.47, C···As 3.57", "gas's_Bader_charge": -0.08, "from_its_centre_to_the_untouched_film's_nearest_atom_Å": 3.2, "film's_largest_move_Å": "Se 0.73", "film's_strain_energy_eV": 0.04, "film's_bonds_changed": "none", "gas's_atoms_from_its_centre_Å": "O -0.45 -0.08 0.17; C 0.60 0.11 -0.23", "film's_atoms_within_4_Å_of_that_centre": "As -0.13 -3.23 0.84; As 0.17 3.12 -1.39; Se 1.99 2.08 2.18; As 1.02 -1.82 -3.09; Se -1.34 -3.30 -1.30; Se 2.21 -3.17 0.14; Se -1.47 0.73 -3.52; Se -3.81 -0.87 0.37; Se -2.85 2.71 0.11"}}, "cell 5": {"energy_above_the_free_gas_eV": {"r²SCAN+rVV10": -0.22, "rev-vdW-DF2": -0.22, "PBE0-D3(BJ)": -0.27, "r²SCAN": 0.02}, "r²SCAN+rVV10": {"zero-point_energy_above_the_free_gas's_eV": 0.02, "gas's_wavenumbers_per_cm": [40, 70, 80, 110, 130, 2140], "gas's_bonds_Å": [1.14], "nearest_contacts_Å": "O···Se 3.35, C···Se 3.37, C···Se 3.51, O···Se 3.54, O···Se 3.60, O···Se 3.61", "gas's_Bader_charge": -0.06, "from_its_centre_to_the_untouched_film's_nearest_atom_Å": 3.26, "film's_largest_move_Å": "Se 0.30", "film's_strain_energy_eV": 0.03, "film's_bonds_changed": "none", "gas's_atoms_from_its_centre_Å": "O 0.03 0.11 -0.48; C -0.04 -0.15 0.63", "film's_atoms_within_4_Å_of_that_centre": "Se -2.76 -2.12 0.34; Se 3.47 -0.03 0.73; Se -3.34 1.33 -0.14; Se 1.17 2.77 -2.16; Se -2.32 -0.65 -3.01; Se 2.41 -1.01 -2.95; As 3.04 2.33 0.94; Se 1.66 2.17 2.91"}}}, "run_times": ["r²SCAN+rVV10 relaxation and vibrations of the free gas, in VASP (2 atoms): 667 s on 16 vCPUs (AMD EPYC).", "single points in r²SCAN+rVV10, then rev-vdW-DF2, then r²SCAN, then PBE0-D3(BJ), in VASP, 16 runs (2 to 107 atoms): 187 to 9,540 s each on 16 vCPUs (AMD EPYC, Intel Xeon).", "r²SCAN+rVV10 relaxation of the film alone, in VASP, 14 runs (105 atoms): 511 to 2,367 s each on 16 vCPUs (AMD EPYC, Intel Xeon).", "the search for sites and paths with the learned potential PET-MAD-S 1.6, 5 runs (107 atoms): 4,730 to 7,847 s each on 16 vCPUs (AMD EPYC, Intel Xeon).", "r²SCAN+rVV10 relaxation of the gas at a site, in VASP, 20 runs (107 atoms): 535 to 2,951 s each on 16 vCPUs (AMD EPYC, Intel Xeon).", "r²SCAN+rVV10 search for the saddle at a top, in VASP, 53 runs (107 atoms): 1,100 to 14,540 s each on 16 vCPUs (AMD EPYC, Intel Xeon).", "r²SCAN+rVV10 relaxations from both sides of the highest top, in VASP, 5 runs (107 atoms): 2,624 to 5,966 s each on 16 vCPUs (AMD EPYC, Intel Xeon).", "single points in r²SCAN+rVV10, in VASP, 10 runs (105 atoms): 679 to 1,731 s each on 16 vCPUs (AMD EPYC, Intel Xeon).", "r²SCAN+rVV10 vibrations of the gas in the held film, in VASP, 10 runs (107 atoms): 1,338 to 2,186 s each on 16 vCPUs (AMD EPYC, Intel Xeon)."]}